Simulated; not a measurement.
{"formula": "YNiSb", "space_group": "F-43m", "property": "point defect", "of": {"defect": "Ge on Sb's site"}, "method": {"name": "HSE06 supercell at one k-point, with the atoms held where r²SCAN left them after a search in PBEsol, and corrected for its size", "program": "VASP 6.6.1, with our DFT code for the band gap and the permittivities, and pydefect 0.10.1 for the correction"}, "notes": ["Charges from +1 to −1 were calculated, in a supercell of 48 atoms whose images lie 11.0 Å apart. There, at one mean-value k-point, away from Γ, VASP relaxed eight defect structures with PBEsol, and then, with r²SCAN, the best at each charge that the defect held. A relaxation stops, often at its first step in the second functional, once it is predicted to gain under 4 meV more in the first or 8 meV in the second, and that gain is counted. One that runs out of steps may have up to 50 meV left. The size correction (after Kumagai and Oba) uses a static permittivity of 19.7.", "This method can miss carriers that trap themselves on low-spin Co in its oxides, so it may miss one on Ni here, and a shallow level may in truth be deep.", "Only the nearest neighbours are listed, so longer bonds may be left out.", "A shallow level's depth isn't the hybrid's own, since the model takes its mass and permittivity from the study in r²SCAN."], "caution": "Some of these results are doubtful; see the notes after them.", "values": {"host_band_gap_eV": 0.44, "stable_charges": [0, -1], "transition_levels": [{"charges": "0/-1", "above_valence_band_eV": 0.02, "below_conduction_band_eV": 0.42, "kind": "shallow acceptor"}]}, "structure": {"cell": {"a": 6.33}, "sites": [["Y", "4a", 0, 0, 0], ["Ni", "4c", 0.25, 0.25, 0.25], ["Sb", "4b", 0.5, 0.5, 0.5]], "relaxed_in": "r²SCAN", "starting_structure": "a measured one from the Crystallography Open Database"}, "ground_state": {"method": "r²SCAN", "program": "our DFT code", "energy_above_hull_meV_per_atom": 0, "magnetic_order": "none"}, "notes_on_the_results": {"notes": ["VASP then ran HSE06 on two of the defect's structures and on the perfect cell, with the atoms held. Those are the states that were stable in r²SCAN or might become so, and the hybrid hasn't tested any other charge. The valence-band top is the perfect cell's highest level, moved by r²SCAN's step from its k-point to the true top, and the gap of 0.4 eV is HSE06's by our DFT code. These values leave out spin–orbit coupling, which narrows the ground state's gap by 0.04 eV.", "As the Fermi level rises through the gap, the defect's charge goes from 0 to −1. (0/−1) is shallow: no deeper state of its hole was found, and a hydrogen-like model with a calculated band mass of 0.49 free-electron masses binds it by roughly 0.017 eV. No positive state was found to be stable in the gap.", "Counting from the valence-band top, the study from r²SCAN's energies, in the same gap, has (0/−1) shallow, about 0.017 eV from the valence-band top by a hydrogen-like model.", "At a charge of −1, it has 4 Ni at 2.73 Å and 6 Y at 3.09 Å, where Sb had 4 Ni at 2.74 Å and 6 Y at 3.17 Å.", "In HSE06 some of the charge is in a band at a charge of 0, so that state is left out.", "These further numbers aren't settled. A state at a charge of 0 isn't counted, since some of the charge is in a band. If it is counted, then by HSE06's own states, at 0 and −1, (0/−1) lies 0.21 eV inside the valence band. The energy of so spread a hole depends on the cell. At its one k-point, the perfect crystal's highest filled level lies 0.49 eV below the valence-band top, and the hole gains up to 0.13 eV by exchange with itself.", "The remaining notes are on the crystal's structure and ground state.", "Without spin–orbit coupling, a narrow gap in r²SCAN of a compound of Sb, Te, Hg or Tl can be too wide as well as too narrow."], "on_the_method": {"known_error": "Only two deep acceptors' levels were checked, which were 0.06 and 0.13 eV deeper than measured."}}, "run_times": {"this_property": ["Our DFT code, r²SCAN single point (3 atoms, 5×5×5 k-mesh): 6 s on 4 vCPUs (AMD EPYC).", "Our DFT code, HSE06 single point with band energies (3 atoms, 6×6×6 k-mesh, bands at 1 k-point): 15 s on 16 vCPUs (AMD EPYC).", "Our DFT code, r²SCAN single point with band energies (3 atoms, 7×7×7 k-mesh, bands at 4 k-points): 5 s on 4 vCPUs (AMD EPYC).", "Our DFT code, r²SCAN DFPT Γ-point phonons, permittivity and Born charges with their ground state (3 atoms, 7×7×7 k-mesh, further k-points of its own for the field's response): 22 s on 4 vCPUs (AMD EPYC).", "pydefect, finite-size charge corrections, 8 runs: 2 to 3 s each on 4 vCPUs (AMD EPYC), summing to 20 s.", "Its runs, timed or not, include those on the perfect crystal, and the semilocal search for the defect's structures."]}}